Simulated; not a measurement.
{"subject": "Diffusion of Mg along the (11-23)[1-100] symmetric tilt boundary of Ru (hcp)", "series": ["Solutes and the host's own atoms diffusing along the (11-23)[1-100] symmetric tilt boundary of Ru (hcp), in which the moving element changes", "Diffusion of Mg along grain boundaries of Ru (hcp), in which the boundary changes", "Diffusion of Mg along the (11-23)[1-100] symmetric tilt boundary of metals, in which the host changes"], "method": "Plane-wave PAW r²SCAN, at a cutoff of 450 eV, with no spin–orbit coupling, zero-point energy, tunnelling or entropy. The periodic cell has 156 sites and one defect, 9.2 Å from its images. Its size is fixed, as are the atoms at its second boundary, 13.0 Å away. The perfect crystal's cell has 96 sites, and meshes that are about as dense. A learned potential proposed the defect's forms and the hops between them, some of several atoms at once, within about 4.5 Å of the boundary. An optimiser of ours then relaxed on r²SCAN's forces the forms that might be lowest, and the forms and saddles of the lowest routes, aiming at 0.03 eV/Å, on 4 k-points and with a Gaussian smearing of 0.25 eV. Those runs had no spin. It passed by those of the host's hops that the potential, corrected by the case's DFT results, put about 0.3 eV or more under their route's top. Hops in which atoms pass from site to site in a ring round the cell were left out. Each relaxed hop was traced from end to end, in steps that move no atom by more than about 1 Å, so a short one may have no points but its ends and its top. No frequencies were calculated. Each energy is a single point on 25 k-points, with a search for lower electronic states, extrapolated from a smearing of 0.15 eV. There the program solves a few k-points and interpolates to the rest, and the search's trials take a coarser mesh. The other methods are such single points on r²SCAN's deciding structures, on 25 k-points, scaled to their own volume of Ru: PBEsol (360 eV, lengths × 0.9954) and RPBE (360 eV, lengths × 1.0116). Lengths, charges and moments are r²SCAN's. A route is a chain of hops that carries Mg on without end, at least partly along the named direction, and its migration barrier is its highest point over that defect's lowest form. A guest and its vacancy or extra atom travel together, within about half the cell's width, so routes on which they part are left out. Each activation energy counts from the lowest state in its own cell, so where the boundary binds the mover it can have a higher one than the crystal and still carry more. An activation energy adds the cost of forming that defect from the lowest state of Mg in the same cell, with the host's atoms taken from or given to the perfect crystal.", "known_errors": "In random cases without a gap, a second search, twice as hard and on another potential, changed the easiest direction's value by 0.03 eV on average (2% of the mean value), and by over 0.1 eV in 4 of 32, and the other direction's by 0.02 eV on average (1% of the mean value), and by over 0.1 eV in 3 of 32. In tests, mostly of metals' grain boundaries, a new search in a cell of about twice the area changed the easiest direction's value by 0.15 eV on average (8% of the mean value), and by over 0.1 eV in 7 of 12, and the other direction's by 0.13 eV on average (6% of the mean value), and by over 0.1 eV in 3 of 11. One ordered boundary or interface at 0 K isn't a real one, which is more disordered and has many routes.", "lab_check": "This sort missed its lab check, of activation energies in metals. Differences between guests in one metal were off by 0.41 eV, or 148% of their measured size. Differences between metals' self-diffusion were off by 0.50 eV, or 54% of their measured size. Most guests' measurements are of the triple product, which includes segregation, and were compared with the route's top over the guest in the perfect crystal. The median of three of our higher-energy boundaries stood for a polycrystal. Each was taken in its easiest direction, though a real polycrystal needs the harder ones too.", "clean_boundary": {"method": "r²SCAN", "crystal": "hcp", "disorientation_deg": 87.18, "energy_J_m2": 1.886, "excess_volume_A": 0.29, "work_of_separation_J_m2": 5.13, "roomiest_hole_radius_A": 2.09, "roomiest_hole_radius_in_the_bulk_A": 1.89, "repeat_in_coincidence_cells": 1, "found_by": "A search of 1,621 trials on interatomic potentials, ranked by the learned PET-MAD, varied the grains' slide, the boundary's number of atoms and its repeat, at the crystal's composition. r²SCAN relaxed the lowest candidates, and this is the lowest of those that ended soundly, or the simplest that ties with it."}, "doubts": ["Some of these results are doubtful; see the notes after them."], "in_the_perfect_crystal": [{"defect": "Mg on a site", "searched": {"PET-MAD": {"starts": 5, "forms": 1}, "r²SCAN": {"forms": 1}}, "forms": [{"form": "A", "Mg": {"neighbours_A": {"Ru": [2.69, 2.69, 2.69, 2.69, 2.69, 2.69, 2.74, 2.74, 2.74, 2.74, 2.74, 2.74]}, "next_atom_beyond_those_A": 3.77, "Voronoi_volume_A3": 14.1, "from_the_nearest_Ru_site_A": 0.0, "Bader_charge_e": 1.6}, "over_the_lowest_form_eV": {"r²SCAN": 0.0}}], "lowest_form_over_the_lowest_state_of_Mg_here_eV": {"r²SCAN": 0.0, "PBEsol": 0.0, "RPBE": 0.0}}, {"defect": "Mg in place of Ru, with one Ru vacancy", "searched": {"PET-MAD": {"starts": 40, "forms": 9, "paths": 32}, "r²SCAN": {"forms": 5, "paths": 3, "further_tops_looked_at": 1}}, "forms": [{"form": "A", "Mg": {"neighbours_A": {"Ru": [2.64, 2.65, 2.68, 2.68, 2.73, 2.73, 2.73, 2.78, 2.79, 2.8, 2.81]}, "next_atom_beyond_those_A": 3.66, "Voronoi_volume_A3": 15.7, "from_the_nearest_Ru_site_A": 0.15, "Bader_charge_e": 1.59}, "emptiest_Ru_site_before_it_was_emptied": {"neighbours_A": {"Ru": [2.64, 2.64, 2.64, 2.64, 2.64, 2.64, 2.7, 2.7, 2.7, 2.7, 2.7, 2.7]}, "next_atom_beyond_those_A": 3.78, "Voronoi_volume_A3": 13.5}, "nearest_atom_to_that_site_now_A": 2.5, "Mg_to_that_A": 2.5, "over_the_lowest_form_eV": {"r²SCAN": 0.0}}, {"form": "B", "Mg": {"neighbours_A": {"Ru": [2.66, 2.66, 2.68, 2.68, 2.69, 2.72, 2.74, 2.74, 2.78, 2.79, 2.87]}, "next_atom_beyond_those_A": 3.66, "Voronoi_volume_A3": 15.6, "from_the_nearest_Ru_site_A": 0.12, "Bader_charge_e": 1.58}, "emptiest_Ru_site_before_it_was_emptied": {"neighbours_A": {"Ru": [2.64, 2.64, 2.64, 2.64, 2.64, 2.64, 2.7, 2.7, 2.7, 2.7, 2.7, 2.7]}, "next_atom_beyond_those_A": 3.78, "Voronoi_volume_A3": 13.5}, "nearest_atom_to_that_site_now_A": 2.59, "Mg_to_that_A": 2.59, "over_the_lowest_form_eV": {"r²SCAN": 0.07}}, {"form": "C", "Mg": {"neighbours_A": {"Ru": [2.69, 2.69, 2.69, 2.69, 2.69, 2.69, 2.73, 2.74, 2.74, 2.74, 2.74, 2.75]}, "next_atom_beyond_those_A": 3.76, "Voronoi_volume_A3": 14.1, "from_the_nearest_Ru_site_A": 0.0, "Bader_charge_e": 1.59}, "emptiest_Ru_site_before_it_was_emptied": {"neighbours_A": {"Ru": [2.64, 2.64, 2.64, 2.64, 2.64, 2.64, 2.7, 2.7, 2.7, 2.7, 2.7, 2.7]}, "next_atom_beyond_those_A": 3.78, "Voronoi_volume_A3": 13.5}, "nearest_atom_to_that_site_now_A": 2.61, "Mg_to_that_A": 4.68, "over_the_lowest_form_eV": {"r²SCAN": 0.22}}], "lowest_form_over_the_lowest_state_of_Mg_here_eV": {"r²SCAN": 2.55, "PBEsol": 2.73, "RPBE": 2.38}, "main_hops": [{"hop": 1, "between_forms": ["B", "B"], "atoms_that_move_A": [["Mg", 2.47]], "Mg_at_the_top": {"neighbours_A": {"Ru": [2.43, 2.48, 2.49, 2.56, 2.89, 2.89, 2.89, 2.89]}, "next_atom_beyond_those_A": 3.48, "Voronoi_volume_A3": 17.4, "Bader_charge_e": 1.58}, "top_over_its_two_ends_eV": {"r²SCAN": [0.76, 0.76]}, "top_over_the_lowest_form_eV": {"r²SCAN": 0.83}}, {"hop": 2, "between_forms": ["B", "B"], "atoms_that_move_A": [["Ru", 2.77]], "Ru_at_the_top": {"neighbours_A": {"Ru": [2.37, 2.45, 2.45, 2.82, 2.82, 2.82, 2.82], "Mg": [2.58]}, "next_atom_beyond_those_A": 3.48, "Voronoi_volume_A3": 16.9, "Bader_charge_e": -0.11}, "top_over_its_two_ends_eV": {"r²SCAN": [2.22, 2.22]}, "top_over_the_lowest_form_eV": {"r²SCAN": 2.3}}, {"hop": 3, "between_forms": ["B", "C"], "atoms_that_move_A": [["Ru", 2.62]], "Ru_at_the_top": {"neighbours_A": {"Ru": [2.4, 2.44, 2.44, 2.53, 2.81, 2.81, 2.83, 2.83]}, "next_atom_beyond_those_A": 3.47, "Voronoi_volume_A3": 16.8, "Bader_charge_e": 0.06}, "top_over_its_two_ends_eV": {"r²SCAN": [2.27, 2.12]}, "top_over_the_lowest_form_eV": {"r²SCAN": 2.34}}], "lowest_route_in_any_direction": {"hops_in_a_repeat": 5, "repeat_A": 2.7, "highest_hop": 3, "migration_barrier_eV": {"r²SCAN": 2.34, "PBEsol": 2.43, "RPBE": 2.16}}}, {"defect": "Mg as an interstitial, or on a site beside an interstitial Ru atom", "not_calculated": "The learned potential put this defect's forms, and any routes that it found, over 1 eV above another's."}], "at_the_boundary": [{"defect": "Mg on a site", "searched": {"PET-MAD": {"starts": 25, "forms": 9}, "r²SCAN": {"forms": 1}}, "forms": [{"form": "A", "Mg": {"height_A": 0.0, "neighbours_A": {"Ru": [2.69, 2.69, 2.73, 2.73, 2.77, 2.78, 2.86, 2.86, 2.91, 2.91, 2.92, 2.92]}, "next_atom_beyond_those_A": 3.52, "Voronoi_volume_A3": 16.1, "from_the_nearest_Ru_site_A": 0.15, "Bader_charge_e": 1.6}, "over_the_lowest_form_eV": {"r²SCAN": 0.0}}], "lowest_form_over_the_lowest_state_of_Mg_here_eV": {"r²SCAN": 0.0, "PBEsol": 0.0, "RPBE": 0.0}}, {"defect": "Mg in place of Ru, with one Ru vacancy", "searched": {"PET-MAD": {"starts": 292, "forms": 294, "paths": 1191}, "r²SCAN": {"forms": 23, "paths": 22, "further_tops_looked_at": 40}}, "forms": [{"form": "A", "Mg": {"height_A": 0.0, "neighbours_A": {"Ru": [2.68, 2.68, 2.89, 2.9, 3.07, 3.07, 3.07, 3.08, 3.18, 3.19]}, "next_atom_beyond_those_A": 3.43, "Voronoi_volume_A3": 19.8, "from_the_nearest_Ru_site_A": 1.22, "Bader_charge_e": 1.6}, "emptiest_Ru_site_before_it_was_emptied": {"height_A": 1.21, "neighbours_A": {"Ru": [2.43, 2.57, 2.57, 2.61, 2.62, 2.67, 2.68, 2.68, 2.73, 2.92, 3.23]}, "next_atom_beyond_those_A": 3.66, "Voronoi_volume_A3": 14.2}, "nearest_atom_to_that_site_now_A": 1.22, "Mg_to_that_A": 1.22, "over_the_lowest_form_eV": {"r²SCAN": 0.0}}, {"form": "B", "Mg": {"height_A": 0.49, "neighbours_A": {"Ru": [2.53, 2.55, 2.59, 2.62, 2.69, 2.84, 2.95, 3.0, 3.03, 3.09, 3.13, 3.29]}, "next_atom_beyond_those_A": 3.79, "Voronoi_volume_A3": 16.5, "from_the_nearest_Ru_site_A": 0.26, "Bader_charge_e": 1.57}, "emptiest_Ru_site_before_it_was_emptied": {"height_A": 0.58, "neighbours_A": {"Ru": [2.49, 2.52, 2.54, 2.63, 2.68, 2.68, 2.74, 2.74, 2.78, 2.94, 3.2, 3.23]}, "next_atom_beyond_those_A": 3.66, "Voronoi_volume_A3": 14.6}, "nearest_atom_to_that_site_now_A": 2.35, "Mg_to_that_A": 2.56, "over_the_lowest_form_eV": {"r²SCAN": 0.56}}, {"form": "C", "Mg": {"height_A": 1.19, "neighbours_A": {"Ru": [2.58, 2.61, 2.75, 2.78, 2.81, 2.83, 2.84, 2.92, 3.0, 3.08]}, "next_atom_beyond_those_A": 3.33, "Voronoi_volume_A3": 18.1, "from_the_nearest_Ru_site_A": 0.51, "Bader_charge_e": 1.59}, "emptiest_Ru_site_before_it_was_emptied": {"height_A": 0.58, "neighbours_A": {"Ru": [2.49, 2.52, 2.54, 2.63, 2.68, 2.68, 2.74, 2.74, 2.78, 2.94, 3.2, 3.23]}, "next_atom_beyond_those_A": 3.66, "Voronoi_volume_A3": 14.6}, "nearest_atom_to_that_site_now_A": 1.99, "Mg_to_that_A": 1.99, "over_the_lowest_form_eV": {"r²SCAN": 0.57}}, {"form": "D", "Mg": {"height_A": 0.55, "neighbours_A": {"Ru": [2.55, 2.57, 2.58, 2.66, 2.73, 2.77, 2.8, 2.82, 3.02, 3.06, 3.11, 3.11]}, "next_atom_beyond_those_A": 3.48, "Voronoi_volume_A3": 15.6, "from_the_nearest_Ru_site_A": 0.13, "Bader_charge_e": 1.59}, "emptiest_Ru_site_before_it_was_emptied": {"height_A": 0.58, "neighbours_A": {"Ru": [2.49, 2.52, 2.54, 2.63, 2.68, 2.68, 2.74, 2.74, 2.78, 2.94, 3.2, 3.23]}, "next_atom_beyond_those_A": 3.66, "Voronoi_volume_A3": 14.6}, "nearest_atom_to_that_site_now_A": 2.3, "Mg_to_that_A": 5.87, "over_the_lowest_form_eV": {"r²SCAN": 0.6}}, {"form": "E", "Mg": {"height_A": 0.25, "neighbours_A": {"Ru": [2.63, 2.66, 2.73, 2.91, 3.01, 3.17, 3.19, 3.21, 3.22, 3.22, 3.25, 3.26]}, "next_atom_beyond_those_A": 3.38, "Voronoi_volume_A3": 19.6, "from_the_nearest_Ru_site_A": 0.94, "Bader_charge_e": 1.59}, "emptiest_Ru_site_before_it_was_emptied": {"height_A": 1.69, "neighbours_A": {"Ru": [2.49, 2.6, 2.63, 2.63, 2.63, 2.64, 2.66, 2.67, 2.67, 2.68, 2.94]}, "next_atom_beyond_those_A": 3.7, "Voronoi_volume_A3": 13.8}, "nearest_atom_to_that_site_now_A": 1.57, "Mg_to_that_A": 1.57, "over_the_lowest_form_eV": {"r²SCAN": 0.83}}, {"form": "F", "Mg": {"height_A": 0.55, "neighbours_A": {"Ru": [2.54, 2.55, 2.57, 2.64, 2.72, 2.77, 2.81, 2.84, 2.99, 3.07, 3.14]}, "next_atom_beyond_those_A": 3.18, "Voronoi_volume_A3": 15.5, "from_the_nearest_Ru_site_A": 0.09, "Bader_charge_e": 1.58}, "emptiest_Ru_site_before_it_was_emptied": {"height_A": 2.03, "neighbours_A": {"Ru": [2.52, 2.57, 2.64, 2.66, 2.68, 2.68, 2.7, 2.73, 2.75, 2.77, 2.8, 3.2]}, "next_atom_beyond_those_A": 3.7, "Voronoi_volume_A3": 14.2}, "nearest_atom_to_that_site_now_A": 2.08, "Mg_to_that_A": 5.3, "over_the_lowest_form_eV": {"r²SCAN": 1.0}}, {"form": "G", "Mg": {"height_A": 1.18, "neighbours_A": {"Ru": [2.47, 2.62, 2.65, 2.66, 2.68, 2.7, 2.75, 2.76, 2.78, 2.91]}, "next_atom_beyond_those_A": 3.67, "Voronoi_volume_A3": 15.3, "from_the_nearest_Ru_site_A": 0.07, "Bader_charge_e": 1.57}, "emptiest_Ru_site_before_it_was_emptied": {"height_A": 0.58, "neighbours_A": {"Ru": [2.49, 2.52, 2.54, 2.63, 2.68, 2.68, 2.74, 2.74, 2.78, 2.94, 3.2, 3.23]}, "next_atom_beyond_those_A": 3.66, "Voronoi_volume_A3": 14.6}, "nearest_atom_to_that_site_now_A": 2.35, "Mg_to_that_A": 3.25, "over_the_lowest_form_eV": {"r²SCAN": 1.09}}, {"form": "H", "Mg": {"height_A": 1.58, "neighbours_A": {"Ru": [2.59, 2.7, 2.7, 2.7, 2.71, 2.73, 2.73, 2.74, 2.74, 2.78, 2.93]}, "next_atom_beyond_those_A": 3.72, "Voronoi_volume_A3": 15.2, "from_the_nearest_Ru_site_A": 0.13, "Bader_charge_e": 1.58}, "emptiest_Ru_site_before_it_was_emptied": {"height_A": 1.69, "neighbours_A": {"Ru": [2.49, 2.6, 2.63, 2.63, 2.63, 2.64, 2.66, 2.67, 2.67, 2.68, 2.94]}, "next_atom_beyond_those_A": 3.7, "Voronoi_volume_A3": 13.8}, "nearest_atom_to_that_site_now_A": 2.18, "Mg_to_that_A": 3.74, "over_the_lowest_form_eV": {"r²SCAN": 1.53}}], "lowest_form_over_the_lowest_state_of_Mg_here_eV": {"r²SCAN": 1.36, "PBEsol": 1.38, "RPBE": 1.2}, "main_hops": [{"hop": 1, "between_forms": ["B", "E"], "atoms_that_move_A": [["Ru", 2.7], ["Mg", 1.01]], "Mg_at_the_top": {"height_A": 0.54, "neighbours_A": {"Ru": [2.48, 2.54, 2.62, 2.63, 2.73, 2.74, 2.89, 2.89, 2.9, 2.92, 3.1]}, "next_atom_beyond_those_A": 3.4, "Voronoi_volume_A3": 15.6, "Bader_charge_e": 1.57}, "top_over_its_two_ends_eV": {"r²SCAN": [1.11, 0.85]}, "top_over_the_lowest_form_eV": {"r²SCAN": 1.67}}, {"hop": 2, "between_forms": ["one that isn't listed", "D"], "atoms_that_move_A": [["Ru", 2.13]], "Ru_at_the_top": {"height_A": 0.83, "neighbours_A": {"Ru": [2.42, 2.44, 2.5, 2.5, 2.65, 2.81]}, "next_atom_beyond_those_A": 3.16, "Voronoi_volume_A3": 16.9, "Bader_charge_e": 0.05}, "top_over_the_lowest_form_eV": {"r²SCAN": 1.69}}, {"hop": 3, "between_forms": ["one that isn't listed", "one that isn't listed"], "atoms_that_move_A": [["Ru", 1.51]], "Ru_at_the_top": {"height_A": 1.2, "neighbours_A": {"Ru": [2.45, 2.47, 2.54, 2.55, 2.6, 2.64]}, "next_atom_beyond_those_A": 2.92, "Voronoi_volume_A3": 16.1, "Bader_charge_e": 0.08}, "top_over_the_lowest_form_eV": {"r²SCAN": 1.7}}, {"hop": 4, "between_forms": ["D", "F"], "atoms_that_move_A": [["Ru", 2.0]], "Ru_at_the_top": {"height_A": 1.0, "neighbours_A": {"Ru": [2.47, 2.53, 2.59, 2.64, 2.74, 2.8, 3.02]}, "next_atom_beyond_those_A": 3.21, "Voronoi_volume_A3": 17.6, "Bader_charge_e": 0.06}, "top_over_its_two_ends_eV": {"r²SCAN": [1.14, 0.75]}, "top_over_the_lowest_form_eV": {"r²SCAN": 1.75}}, {"hop": 5, "between_forms": ["A", "G"], "atoms_that_move_A": [["Ru", 2.7], ["Mg", 1.18]], "Mg_at_the_top": {"height_A": 1.01, "neighbours_A": {"Ru": [2.46, 2.6, 2.6, 2.6, 2.73, 2.79, 2.84, 2.89, 2.89, 2.96]}, "next_atom_beyond_those_A": 3.41, "Voronoi_volume_A3": 15.8, "Bader_charge_e": 1.58}, "top_over_its_two_ends_eV": {"r²SCAN": [2.06, 0.97]}, "top_over_the_lowest_form_eV": {"r²SCAN": 2.06}}, {"hop": 6, "between_forms": ["one that isn't listed", "one that isn't listed"], "atoms_that_move_A": [["Ru", 2.33]], "Ru_at_the_top": {"height_A": 1.04, "neighbours_A": {"Ru": [2.46, 2.51, 2.53, 2.7, 2.74, 2.79, 2.96, 2.99]}, "next_atom_beyond_those_A": 3.22, "Voronoi_volume_A3": 17.1, "Bader_charge_e": 0.01, "moment_muB": 0.49}, "top_over_the_lowest_form_eV": {"r²SCAN": 2.08}}, {"hop": 7, "between_forms": ["one that isn't listed", "B"], "atoms_that_move_A": [["Ru", 2.04]], "Ru_at_the_top": {"height_A": 1.0, "neighbours_A": {"Ru": [2.42, 2.52, 2.66, 2.75, 2.81], "Mg": [2.64]}, "next_atom_beyond_those_A": 3.13, "Voronoi_volume_A3": 17.7, "Bader_charge_e": -0.14}, "top_over_the_lowest_form_eV": {"r²SCAN": 2.09}}, {"hop": 8, "between_forms": ["H", "C"], "atoms_that_move_A": [["Ru", 2.46]], "Ru_at_the_top": {"height_A": 1.02, "neighbours_A": {"Ru": [2.41, 2.46, 2.51, 2.8, 2.9, 2.99, 2.99], "Mg": [2.67]}, "next_atom_beyond_those_A": 3.35, "Voronoi_volume_A3": 17.6, "Bader_charge_e": -0.12}, "top_over_its_two_ends_eV": {"r²SCAN": [0.6, 1.56]}, "top_over_the_lowest_form_eV": {"r²SCAN": 2.13}}], "lowest_route_along_[1-100]": {"hops_in_a_repeat": 20, "repeat_A": {"[1-100]": 4.68, "[11-2-2]": 0.0}, "highest_hop": 4, "migration_barrier_eV": {"r²SCAN": 1.75, "PBEsol": 1.88, "RPBE": 1.69}}, "lowest_route_along_[11-2-2]": {"hops_in_a_repeat": 16, "repeat_A": {"[1-100]": 2.34, "[11-2-2]": 5.88}, "highest_hop": 8, "migration_barrier_eV": {"r²SCAN": 2.13, "PBEsol": 2.32, "RPBE": 2.06}}}, {"defect": "Mg as an interstitial, or on a site beside an interstitial Ru atom", "searched": {"PET-MAD": {"starts": 170, "forms": 55, "paths": 1715}, "r²SCAN": {"forms": 19, "paths": 21, "further_tops_looked_at": 41}}, "forms": [{"form": "A", "Mg": {"height_A": 0.0, "neighbours_A": {"Ru": [2.72, 2.74, 2.76, 2.77, 2.8, 2.84, 2.86, 2.87, 2.88, 2.9, 2.91, 2.92]}, "next_atom_beyond_those_A": 3.31, "Voronoi_volume_A3": 16.3, "from_the_nearest_Ru_site_A": 0.21, "Bader_charge_e": 1.6}, "Ru_atom_farthest_off_a_site": {"height_A": 0.12, "neighbours_A": {"Ru": [2.34, 2.37, 2.52, 2.53, 2.53, 2.63, 2.67, 2.7]}, "next_atom_beyond_those_A": 2.95, "Voronoi_volume_A3": 13.6, "from_the_nearest_Ru_site_A": 1.33}, "Mg_to_that_A": 4.98, "host_atoms_well_off_their_sites": 3, "over_the_lowest_form_eV": {"r²SCAN": 0.0}}, {"form": "B", "Mg": {"height_A": 0.24, "neighbours_A": {"Ru": [2.5, 2.58, 2.6, 2.62, 2.7, 2.7, 2.75, 2.76, 2.8, 2.85, 3.12]}, "next_atom_beyond_those_A": 3.62, "Voronoi_volume_A3": 14.8, "from_the_nearest_Ru_site_A": 0.78, "Bader_charge_e": 1.58}, "Ru_atom_farthest_off_a_site": {"height_A": 0.09, "neighbours_A": {"Ru": [2.3, 2.36, 2.47, 2.58, 2.58, 2.6, 2.61, 2.72, 2.93]}, "next_atom_beyond_those_A": 3.27, "Voronoi_volume_A3": 13.4, "from_the_nearest_Ru_site_A": 1.48}, "Mg_to_that_A": 4.87, "host_atoms_well_off_their_sites": 2, "over_the_lowest_form_eV": {"r²SCAN": 0.38}}, {"form": "C", "Mg": {"height_A": 0.11, "neighbours_A": {"Ru": [2.47, 2.54, 2.56, 2.68, 2.69, 2.7, 2.89, 2.96, 3.02, 3.02]}, "next_atom_beyond_those_A": 3.17, "Voronoi_volume_A3": 15.4, "from_the_nearest_Ru_site_A": 0.62, "Bader_charge_e": 1.59}, "Ru_atom_farthest_off_a_site": {"height_A": 0.11, "neighbours_A": {"Ru": [2.32, 2.4, 2.46, 2.48, 2.53, 2.58, 2.62, 2.66, 2.66]}, "next_atom_beyond_those_A": 3.33, "Voronoi_volume_A3": 12.9, "from_the_nearest_Ru_site_A": 1.27}, "Mg_to_that_A": 4.39, "host_atoms_well_off_their_sites": 2, "over_the_lowest_form_eV": {"r²SCAN": 0.6}}, {"form": "D", "Mg": {"height_A": 0.38, "neighbours_A": {"Ru": [2.5, 2.52, 2.58, 2.63, 2.72, 2.81, 2.86, 2.87, 2.88, 3.03, 3.04]}, "next_atom_beyond_those_A": 3.22, "Voronoi_volume_A3": 15.2, "from_the_nearest_Ru_site_A": 0.54, "Bader_charge_e": 1.59}, "Ru_atom_farthest_off_a_site": {"height_A": 0.13, "neighbours_A": {"Ru": [2.35, 2.36, 2.39, 2.45, 2.49, 2.52, 2.63, 2.68], "Mg": [2.5]}, "next_atom_beyond_those_A": 3.15, "Voronoi_volume_A3": 12.0, "from_the_nearest_Ru_site_A": 2.04}, "Mg_to_that_A": 2.5, "host_atoms_well_off_their_sites": 1, "over_the_lowest_form_eV": {"r²SCAN": 0.98}}, {"form": "E", "Mg": {"height_A": 1.18, "neighbours_A": {"Ru": [2.51, 2.52, 2.56, 2.58, 2.64, 2.68, 2.71, 2.8, 2.89, 3.12]}, "next_atom_beyond_those_A": 3.2, "Voronoi_volume_A3": 14.7, "from_the_nearest_Ru_site_A": 0.38, "Bader_charge_e": 1.57}, "Ru_atom_farthest_off_a_site": {"height_A": 0.44, "neighbours_A": {"Ru": [2.34, 2.43, 2.43, 2.44, 2.48, 2.58, 2.59, 2.91], "Mg": [2.51]}, "next_atom_beyond_those_A": 3.35, "Voronoi_volume_A3": 12.8, "from_the_nearest_Ru_site_A": 1.72}, "Mg_to_that_A": 2.51, "host_atoms_well_off_their_sites": 2, "over_the_lowest_form_eV": {"r²SCAN": 0.99}}], "lowest_form_over_the_lowest_state_of_Mg_here_eV": {"r²SCAN": 1.83, "PBEsol": 1.93, "RPBE": 1.68}, "main_hops": [{"hop": 1, "between_forms": ["C", "B"], "atoms_that_move_A": [["Mg", 2.44], ["Ru", 1.99], ["Ru", 1.9], ["Ru", 1.52], ["Ru", 1.49]], "Mg_at_the_top": {"height_A": 0.02, "neighbours_A": {"Ru": [2.37, 2.42, 2.44, 2.48, 2.5, 2.55, 2.65]}, "next_atom_beyond_those_A": 2.97, "Voronoi_volume_A3": 13.5, "Bader_charge_e": 1.55}, "top_over_its_two_ends_eV": {"r²SCAN": [0.58, 0.8]}, "top_over_the_lowest_form_eV": {"r²SCAN": 1.18}}, {"hop": 2, "between_forms": ["D", "E"], "atoms_that_move_A": [["Ru", 1.99], ["Mg", 1.97], ["Ru", 1.85], ["Ru", 0.94]], "Mg_at_the_top": {"height_A": 0.45, "neighbours_A": {"Ru": [2.47, 2.55, 2.56, 2.56, 2.75, 2.8, 2.8, 2.85, 3.11]}, "next_atom_beyond_those_A": 3.16, "Voronoi_volume_A3": 15.5, "Bader_charge_e": 1.57}, "top_over_its_two_ends_eV": {"r²SCAN": [0.74, 0.73]}, "top_over_the_lowest_form_eV": {"r²SCAN": 1.72}}], "lowest_route_along_[1-100]": {"highest_hop": 1, "migration_barrier_eV": {"r²SCAN": 1.18, "PBEsol": 1.14, "RPBE": 1.18}}, "lowest_route_along_[11-2-2]": {"highest_hop": 2, "migration_barrier_eV": {"r²SCAN": 1.72, "PBEsol": 1.66, "RPBE": 1.58}}}], "result": {"in the perfect crystal": {"carried_in_r²SCAN_by": "Mg in place of Ru, with one Ru vacancy", "activation_energy_eV": {"r²SCAN": 4.9, "PBEsol": 5.16, "RPBE": 4.54}}, "along [1-100]": {"carried_in_r²SCAN_by": "Mg as an interstitial, or on a site beside an interstitial Ru atom", "activation_energy_eV": {"r²SCAN": 3.01, "PBEsol": 3.07, "RPBE": 2.87}}, "along [11-2-2]": {"carried_in_r²SCAN_by": "Mg in place of Ru, with one Ru vacancy", "activation_energy_eV": {"r²SCAN": 3.49, "PBEsol": 3.58, "RPBE": 3.26}}, "segregation_energy_eV_negative_if_bound": {"r²SCAN": -1.29, "PBEsol": -1.34, "RPBE": -1.23}, "easiest_top_over_the_lowest_state_in_the_perfect_crystal_eV": {"r²SCAN": 1.72, "PBEsol": 1.73, "RPBE": 1.63}, "easiest_direction_less_the_perfect_crystal_eV": {"r²SCAN": -1.89, "PBEsol": -2.09, "RPBE": -1.67}, "agreement": "The methods agree on the sign. In r²SCAN, PBEsol and RPBE the activation energy is lower along the boundary. They span 0.42 eV, or 20% of the largest.", "with_the_segregation_energy_counted": {"about": "That difference plus the segregation energy is the change in the activation energy of the flux of Mg, while it's dilute and in equilibrium with the perfect crystal. A strongly bound one soon fills its sites, and then gains less.", "easiest_direction_less_the_perfect_crystal_eV": {"r²SCAN": -3.18, "PBEsol": -3.43, "RPBE": -2.9}, "agreement": "The methods agree on the sign. In r²SCAN, PBEsol and RPBE that flux has a lower activation energy along the boundary. They span 0.53 eV, or 15% of the largest."}, "log10_rates": {"about": "The common logarithm of (kT/h) exp(−E/kT), per second, with that activation energy as E. The prefactor is assumed, and entropies and correlation are left out, so it may be off by a few powers of ten.", "at_100_C": {"easiest direction": {"r²SCAN": -27.8, "PBEsol": -28.6, "RPBE": -25.9, "spread": 2.7}, "perfect crystal": {"r²SCAN": -53.3, "PBEsol": -56.8, "RPBE": -48.4, "spread": 8.4}}, "at_400_C": {"easiest direction": {"r²SCAN": -9.4, "PBEsol": -9.8, "RPBE": -8.3, "spread": 1.5}, "perfect crystal": {"r²SCAN": -23.5, "PBEsol": -25.5, "RPBE": -20.8, "spread": 4.7}}}}, "structures": {"of": "Mg as an interstitial, or on a site beside an interstitial Ru atom, at the boundary, relaxed in r²SCAN", "cell_A": [[7.0255, -5.8839, 0.0], [7.0255, 5.8839, 0.0], [0.0, 0.0, 26.038]], "boundary_at_z_A": 13.02, "symbols": "Ru Ru Ru Ru Ru Ru Ru Ru Ru Ru Ru Ru Ru Ru Ru Ru Ru Ru Ru Ru Ru Ru Ru Ru Ru Ru Ru Ru Ru Ru Ru Ru Ru Ru Ru Ru Ru Ru Ru Ru Ru Ru Ru Ru Ru Ru Ru Ru Ru Ru Ru Ru Ru Ru Ru Ru Ru Ru Ru Ru Ru Ru Ru Ru Ru Ru Ru Ru Ru Ru Ru Ru Ru Ru Ru Ru Ru Ru Ru Ru Ru Ru Ru Ru Ru Ru Ru Ru Ru Ru Ru Ru Ru Ru Ru Ru Ru Ru Ru Ru Ru Ru Ru Ru Ru Ru Ru Ru Ru Ru Ru Ru Ru Ru Ru Ru Ru Ru Ru Ru Ru Ru Ru Ru Ru Ru Ru Ru Ru Ru Ru Ru Ru Ru Ru Ru Ru Ru Ru Ru Ru Ru Ru Ru Ru Ru Ru Ru Ru Ru Ru Ru Ru Ru Ru Ru Mg", "lowest_form_A": [[2.34, 2.72, 0.0], [1.21, 0.24, 0.58], [-0.11, 3.74, 1.21], [3.74, 1.25, 1.69], [0.95, 1.25, 24.35], [0.11, 3.74, 24.83], [3.48, 0.24, 25.46], [7.02, 2.72, 0.0], [5.89, 0.24, 0.58], [4.57, 3.74, 1.21], [8.42, 1.25, 1.69], [5.63, 1.25, 24.35], [4.79, 3.74, 24.83], [8.16, 0.24, 25.46], [11.71, 2.72, 0.0], [10.58, 0.24, 0.58], [9.26, 3.74, 1.21], [13.1, 1.25, 1.69], [10.31, 1.25, 24.35], [9.48, 3.74, 24.83], [12.84, 0.24, 25.46], [2.17, 4.59, 2.01], [1.38, 2.13, 2.54], [-0.17, 5.55, 3.06], [-0.95, 3.1, 3.57], [-0.15, 0.6, 4.05], [1.4, 4.01, 4.5], [2.18, 1.54, 5.0], [-0.93, 4.96, 5.5], [-0.14, 2.48, 5.97], [3.75, -0.0, 6.48], [2.2, 3.39, 6.94], [1.42, 0.92, 7.43], [-0.15, 4.34, 7.95], [3.77, 1.86, 8.4], [2.21, 5.29, 8.84], [1.44, 2.81, 9.33], [2.24, 0.3, 9.88], [-0.9, 3.73, 10.48], [-0.07, 1.21, 10.63], [1.51, 4.68, 11.22], [2.2, 2.12, 11.75], [0.63, 3.96, 13.46], [-0.23, 1.86, 12.9], [1.41, 6.34, 13.12], [2.38, 2.1, 14.27], [-1.45, 4.6, 14.73], [0.11, 1.22, 15.31], [0.95, 3.71, 15.83], [2.47, 0.33, 16.16], [3.28, 2.79, 16.64], [2.49, 5.28, 17.14], [0.92, 1.86, 17.67], [0.12, 4.34, 18.16], [3.27, 0.93, 18.59], [2.49, 3.41, 19.09], [0.94, -0.02, 19.58], [0.14, 2.48, 20.08], [0.94, 4.95, 20.55], [2.5, 1.55, 21.04], [-1.4, 4.01, 21.54], [0.15, 0.6, 21.99], [0.95, 3.1, 22.47], [0.17, 5.55, 22.98], [3.3, 2.13, 23.5], [2.51, 4.59, 24.03], [6.86, 4.59, 2.01], [6.06, 2.12, 2.54], [4.51, 5.55, 3.06], [3.73, 3.1, 3.57], [4.53, 0.6, 4.06], [6.08, 4.01, 4.5], [6.86, 1.54, 5.0], [3.75, 4.96, 5.48], [4.54, 2.47, 5.97], [8.42, -0.0, 6.46], [6.88, 3.39, 6.95], [6.1, 0.92, 7.46], [4.54, 4.34, 7.92], [8.44, 1.86, 8.42], [6.88, 5.24, 8.85], [6.1, 2.78, 9.39], [6.87, 0.32, 9.93], [3.74, 3.75, 10.37], [4.52, 1.25, 10.85], [6.08, 4.65, 11.27], [5.93, -0.06, 12.57], [3.75, 5.61, 12.23], [6.96, 2.21, 11.78], [5.68, 5.52, 13.77], [7.09, 2.22, 14.31], [3.16, 4.68, 14.67], [4.83, 1.23, 15.17], [5.56, 3.77, 15.67], [7.17, 0.33, 16.11], [7.94, 2.81, 16.7], [7.15, 5.26, 17.16], [5.62, 1.86, 17.63], [4.82, 4.34, 18.11], [7.94, 0.92, 18.58], [7.16, 3.39, 19.1], [5.61, 0.02, 19.58], [4.83, 2.48, 20.06], [5.62, 4.96, 20.55], [7.19, 1.54, 21.04], [3.28, 4.01, 21.53], [4.83, 0.6, 21.99], [5.64, 3.1, 22.47], [4.85, 5.55, 22.98], [7.99, 2.13, 23.5], [7.19, 4.59, 24.03], [11.54, 4.6, 2.01], [10.75, 2.13, 2.54], [9.2, 5.55, 3.06], [8.41, 3.1, 3.57], [9.22, 0.6, 4.05], [10.76, 4.01, 4.5], [11.55, 1.55, 4.99], [8.43, 4.96, 5.49], [9.22, 2.48, 5.97], [13.11, -0.01, 6.45], [11.56, 3.42, 6.94], [10.78, 0.94, 7.43], [9.22, 4.33, 7.93], [13.11, 1.88, 8.36], [11.6, 5.27, 8.93], [10.8, 2.81, 9.36], [11.57, 0.32, 9.84], [8.46, 3.75, 10.4], [9.25, 1.28, 10.84], [10.78, 4.63, 11.37], [11.58, 2.17, 11.76], [8.25, 5.56, 12.35], [9.38, 3.08, 13.05], [10.46, 5.63, 13.66], [11.71, 2.15, 14.26], [7.96, 4.66, 14.72], [9.46, 1.35, 15.2], [10.28, 3.76, 15.63], [11.8, 0.32, 16.15], [12.61, 2.77, 16.69], [11.85, 5.27, 17.13], [10.29, 1.89, 17.65], [9.52, 4.34, 18.11], [12.63, 0.92, 18.6], [11.85, 3.4, 19.09], [10.3, -0.0, 19.57], [9.51, 2.47, 20.06], [10.3, 4.96, 20.55], [11.87, 1.54, 21.04], [7.97, 4.01, 21.54], [9.52, 0.61, 21.99], [10.32, 3.1, 22.47], [9.53, 5.55, 22.98], [12.67, 2.13, 23.5], [11.88, 4.59, 24.03], [4.63, 2.96, 13.02]], "top_of_the_easiest_route_A": [[2.34, 2.72, 0.0], [1.21, 0.24, 0.58], [-0.11, 3.74, 1.21], [3.74, 1.25, 1.69], [0.95, 1.25, 24.35], [0.11, 3.74, 24.83], [3.48, 0.24, 25.46], [7.02, 2.72, 0.0], [5.89, 0.24, 0.58], [4.57, 3.74, 1.21], [8.42, 1.25, 1.69], [5.63, 1.25, 24.35], [4.79, 3.74, 24.83], [8.16, 0.24, 25.46], [11.71, 2.72, 0.0], [10.58, 0.24, 0.58], [9.26, 3.74, 1.21], [13.1, 1.25, 1.69], [10.31, 1.25, 24.35], [9.48, 3.74, 24.83], [12.84, 0.24, 25.46], [2.17, 4.6, 2.02], [1.38, 2.13, 2.54], [-0.17, 5.55, 3.06], [-0.96, 3.1, 3.57], [-0.15, 0.61, 4.05], [1.4, 4.01, 4.51], [2.17, 1.55, 5.0], [-0.95, 4.96, 5.49], [-0.16, 2.48, 5.97], [3.74, -0.01, 6.46], [2.18, 3.42, 6.96], [1.4, 0.93, 7.44], [-0.14, 4.35, 7.88], [3.74, 1.91, 8.38], [2.19, 5.28, 8.94], [1.39, 2.81, 9.39], [2.19, 0.36, 9.86], [-0.92, 3.69, 10.18], [-0.14, 1.27, 10.94], [1.42, 4.63, 11.38], [2.32, 2.14, 11.79], [-1.08, 4.8, 12.28], [0.16, 2.82, 13.14], [1.01, 5.55, 13.67], [2.48, 2.11, 14.27], [-1.39, 4.59, 14.77], [0.16, 1.29, 15.2], [0.96, 3.74, 15.63], [2.46, 0.31, 16.18], [3.25, 2.79, 16.69], [2.48, 5.27, 17.16], [0.93, 1.87, 17.64], [0.16, 4.34, 18.1], [3.28, 0.92, 18.6], [2.49, 3.4, 19.09], [0.94, -0.0, 19.57], [0.15, 2.47, 20.06], [0.94, 4.95, 20.54], [2.51, 1.54, 21.04], [-1.39, 4.0, 21.53], [0.15, 0.6, 21.98], [0.96, 3.1, 22.46], [0.17, 5.55, 22.98], [3.3, 2.12, 23.5], [2.51, 4.59, 24.03], [6.86, 4.59, 2.01], [6.06, 2.13, 2.54], [4.51, 5.55, 3.06], [3.73, 3.1, 3.58], [4.53, 0.61, 4.05], [6.08, 4.02, 4.5], [6.86, 1.55, 5.0], [3.74, 4.96, 5.5], [4.53, 2.48, 5.98], [8.43, 0.02, 6.48], [6.87, 3.4, 6.96], [6.1, 0.93, 7.46], [4.53, 4.36, 7.93], [8.42, 1.87, 8.42], [6.88, 5.28, 8.88], [6.11, 2.8, 9.37], [6.88, 0.31, 9.97], [3.75, 3.76, 10.38], [4.53, 1.3, 10.69], [6.14, 4.66, 11.28], [7.0, 2.2, 11.8], [3.46, 5.88, 12.58], [4.55, 3.5, 12.91], [5.87, 5.77, 13.51], [7.14, 2.19, 14.27], [3.22, 4.64, 14.74], [4.8, 1.25, 15.39], [5.6, 3.74, 15.61], [7.17, 0.33, 16.14], [7.96, 2.79, 16.66], [7.16, 5.25, 17.13], [5.64, 1.88, 17.67], [4.83, 4.33, 18.09], [7.96, 0.92, 18.59], [7.19, 3.4, 19.09], [5.63, -0.02, 19.58], [4.84, 2.47, 20.07], [5.62, 4.95, 20.54], [7.19, 1.54, 21.04], [3.29, 4.01, 21.53], [4.84, 0.6, 21.99], [5.64, 3.1, 22.47], [4.86, 5.55, 22.98], [7.99, 2.12, 23.5], [7.2, 4.59, 24.03], [11.54, 4.6, 2.01], [10.75, 2.13, 2.54], [9.2, 5.55, 3.06], [8.41, 3.1, 3.58], [9.21, 0.61, 4.06], [10.76, 4.01, 4.51], [11.54, 1.55, 5.0], [8.42, 4.97, 5.49], [9.21, 2.49, 5.99], [13.1, -0.0, 6.46], [11.55, 3.4, 6.94], [10.77, 0.92, 7.47], [9.2, 4.35, 7.94], [13.11, 1.84, 8.4], [11.54, 5.29, 8.88], [10.76, 2.81, 9.37], [11.56, 0.35, 9.95], [8.42, 3.78, 10.41], [9.22, 1.34, 10.89], [10.69, 4.7, 11.3], [11.65, 2.24, 11.79], [8.34, 5.58, 12.33], [9.36, 3.06, 13.02], [10.31, 5.44, 13.86], [11.8, 2.14, 14.25], [7.96, 4.64, 14.71], [9.48, 1.25, 15.09], [10.29, 3.69, 15.66], [11.86, 0.31, 16.11], [12.64, 2.78, 16.67], [11.87, 5.26, 17.17], [10.3, 1.84, 17.61], [9.52, 4.32, 18.11], [12.64, 0.9, 18.58], [11.86, 3.38, 19.09], [10.32, -0.01, 19.57], [9.52, 2.47, 20.06], [10.31, 4.95, 20.54], [11.88, 1.54, 21.04], [7.97, 4.0, 21.53], [9.52, 0.6, 21.98], [10.33, 3.09, 22.46], [9.54, 5.55, 22.98], [12.67, 2.12, 23.5], [11.88, 4.59, 24.03], [5.08, 1.06, 13.04]]}, "notes_on_the_results": {"doubts": ["For Mg as an interstitial, or on a site beside an interstitial Ru atom, at the boundary: its highest hop along [1-100] moves 5 atoms at once, by 9.3 Å in all, in a cell only 9.2 Å wide, so its barrier may depend on that width."]}, "run_times": ["search for forms and paths on the learned potential PET-MAD, 32 runs (95 to 157 atoms): 2 to 3,198 s each on 8 vCPUs (AMD EPYC, Intel Xeon).", "search for forms and paths on the learned potential PET-MAD, 2 runs (155 to 157 atoms): 3,704 to 8,333 s each on 16 vCPUs (AMD EPYC, Intel Xeon).", "force constants on the learned potential PET-MAD, from which DFT's optimiser starts, 29 runs (155 to 157 atoms): 40 to 328 s each on 8 vCPUs (AMD EPYC, Intel Xeon).", "r²SCAN relaxations of forms, paths and saddles in the DFT code, 38 runs (155 to 157 atoms): 15 to 386 s each on one H100.", "r²SCAN single point, with a search for lower electronic states, in the DFT code, 25 runs (155 to 157 atoms): 45 to 83 s each on one H100.", "PBEsol stresses of the perfect crystal, for its lattice, in the DFT code (2 atoms): 13 s on 16 vCPUs (AMD EPYC).", "PBEsol single point, with a search for lower electronic states, in the DFT code, 10 runs (155 to 157 atoms): 27 to 35 s each on one H100.", "RPBE stresses of the perfect crystal, for its lattice, in the DFT code (2 atoms): 13 s on 16 vCPUs (AMD EPYC).", "RPBE single point, with a search for lower electronic states, in the DFT code, 9 runs (155 to 157 atoms): 27 to 48 s each on one H100.", "RPBE single point, with a search for lower electronic states, in the DFT code (156 atoms): 25 s on one H200.", "r²SCAN relaxations of forms, paths and saddles in the DFT code, 8 runs (95 to 96 atoms): 200 to 786 s each on 8 vCPUs (AMD EPYC, AMD EPYC 9755).", "r²SCAN single point, with a search for lower electronic states, in the DFT code, 8 runs (95 to 96 atoms): 676 to 1,234 s each on 8 vCPUs (AMD EPYC, AMD EPYC 9755).", "PBEsol single point, with a search for lower electronic states, in the DFT code, 5 runs (95 to 96 atoms): 238 to 460 s each on 8 vCPUs (AMD EPYC, Intel Xeon).", "RPBE single point, with a search for lower electronic states, in the DFT code, 5 runs (95 to 96 atoms): 251 to 558 s each on 8 vCPUs (AMD EPYC, AMD EPYC 9755, Intel Xeon)."]}